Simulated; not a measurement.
{"series": "Adatoms on W(110) with Mo in a quarter of its top layer", "what_changes": "the adatom", "about": "These values are gathered from the members' own records, and the series may have further members that aren't given here. A pair of members is compared in the methods that have both. The methods disagree on it if two put it in opposite orders, each by more than any stated margin, and it's otherwise too close to tell if one is within that margin. Signs are counted likewise. A percentage is null where the mean size is within the margin. Agreement between methods doesn't show that they're right.", "quantities": [{"quantity": "barrier for hopping, in the easiest direction, in eV", "methods_and_checks": ["Plane-wave PAW in the DFT code. Sites and paths were searched on a learned potential that was corrected to each member's first method, and were converged in every semilocal one, while any hybrid's values are single points. A barrier for hopping is the highest saddle on the lowest route that was found from the adatom's lowest site to a copy of it, less that site's energy. On flat faces, mostly of metals, r²SCAN+rVV10's barriers have a median error of 26% against 87 measurements, which misses our mark of 20%. No strained, capped, alloyed or partly covered metal was among them."], "members": [{"member": "Cu", "r²SCAN+rVV10": 0.396, "PBEsol": 0.385, "RPBE": 0.321}, {"member": "Mo", "r²SCAN+rVV10": 0.817, "PBEsol": 0.806, "RPBE": 0.767}, {"member": "Ru", "r²SCAN+rVV10": 1.004, "PBEsol": 0.974, "RPBE": 0.93}, {"member": "W", "r²SCAN+rVV10": 0.952, "PBEsol": 0.943, "RPBE": 0.904}], "agreement": {"margin": 0.02, "all methods": {"on_each_member's_sign": {"agree": 4, "disagree": 0}, "on_each_pair's_order": {"agree": 6, "disagree": 0}}, "PBEsol against r²SCAN+rVV10": {"on_each_member's_sign": {"agree": 4, "disagree": 0}, "on_each_pair's_order": {"agree": 6, "disagree": 0}, "mean_difference": -0.0152, "mean_absolute_difference_as_percent_of_the_mean_size": 1.9, "mean_absolute_difference_in_changes_between_members_as_percent_of_their_mean_size": 3.2}, "RPBE against r²SCAN+rVV10": {"on_each_member's_sign": {"agree": 4, "disagree": 0}, "on_each_pair's_order": {"agree": 6, "disagree": 0}, "mean_difference": -0.0617, "mean_absolute_difference_as_percent_of_the_mean_size": 7.8, "mean_absolute_difference_in_changes_between_members_as_percent_of_their_mean_size": 5.4}}}, {"quantity": "adsorption energy, in eV", "methods_and_checks": ["Plane-wave PAW in the DFT code. Sites and paths were searched on a learned potential that was corrected to each member's first method, and were converged in every semilocal one, while any hybrid's values are single points. An adsorption energy is from the clean slab and the free atom, and is negative where the atom binds. Against 26 measured adsorption energies of metal atoms, nearly all on metals, r²SCAN+rVV10's median error is 26% (0.53 eV; always guessing the measured median gives 15%), and it binds too strongly in 21. That misses our mark of 10%."], "members": [{"member": "Cu", "r²SCAN+rVV10": -3.924, "PBEsol": -3.876, "RPBE": -3.08}, {"member": "Mo", "r²SCAN+rVV10": -5.217, "PBEsol": -6.196, "RPBE": -5.028}, {"member": "Ru", "r²SCAN+rVV10": -6.671, "PBEsol": -7.595, "RPBE": -6.19}, {"member": "W", "r²SCAN+rVV10": -6.869, "PBEsol": -7.61, "RPBE": -6.407}], "agreement": {"margin": 0.02, "all methods": {"on_each_member's_sign": {"agree": 4, "disagree": 0}, "on_each_pair's_order": {"agree": 5, "disagree": 0, "too_close_to_tell": 1}}, "PBEsol against r²SCAN+rVV10": {"on_each_member's_sign": {"agree": 4, "disagree": 0}, "on_each_pair's_order": {"agree": 5, "disagree": 0, "too_close_to_tell": 1}, "mean_difference": -0.649, "mean_absolute_difference_as_percent_of_the_mean_size": 11.9, "mean_absolute_difference_in_changes_between_members_as_percent_of_their_mean_size": 31.7}, "RPBE against r²SCAN+rVV10": {"on_each_member's_sign": {"agree": 4, "disagree": 0}, "on_each_pair's_order": {"agree": 6, "disagree": 0}, "mean_difference": 0.494, "mean_absolute_difference_as_percent_of_the_mean_size": 8.7, "mean_absolute_difference_in_changes_between_members_as_percent_of_their_mean_size": 19.3}}}]}